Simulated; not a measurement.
{"formula": "Tl2AsHSe4", "space_group": "P1", "property": "orbital make-up of the electronic states", "method": {"name": "r²SCAN+rVV10, with Löwdin's projections of the states", "program": "our DFT code", "known_error": "In our tests on 61 crystals, our DFT code and VASP agreed within 0.05 eV on a centre and 1 point on a share nine times in ten, but another choice of orbitals often changes a share by 10 to 60% of itself, and typically moves a centre by 0.1 eV, or by 0.3 for an early metal's d and 0.7 for a metal's p."}, "notes": ["Our DFT code projects the states on free atoms' orbitals, made orthogonal by Löwdin's method, and our own script averages over energy, so counts and shares are approximate.", "A shell's centre is the mean energy of the middle 80% of its filled states, over all its element's atoms, and its marks are the means around their 10% and 90% points. Its count includes its share of the bonds, so a formally empty shell has one too.", "Energies are from the valence-band top, and states are counted down to −12 eV, or −17 for Tl 6s, Tl 6p, As 4s, As 4p and Se 4p. A shell may have gaps between its marks, so its centre is a mean and needn't be a level. Weight in a distant band can pull a mark far out, and the centre too.", "The shares of the highest filled and the lowest empty state are means over any states that are degenerate with them. Those within 0.3 eV can differ, since a flatter band nearby can outweigh that state.", "The rest of the states lies in shells that aren't named, such as most elements' outer s, or in no orbital, as between the atoms.", "These states are calculated without spin–orbit coupling, which would split Se 4p and Tl 6p.", "The remaining notes are on the crystal's structure and ground state.", "Without spin–orbit coupling, a narrow gap in r²SCAN+rVV10 of a compound of Sb, Te, Hg or Tl can be too wide as well as too narrow."], "values": {"filled_shells": {"Tl 6s": {"electrons_per_atom": 1.9, "centre_eV": -4.48, "lower_mark_eV": -6.2, "upper_mark_eV": -0.9}, "Tl 6p": {"electrons_per_atom": 1.0, "centre_eV": null, "lower_mark_eV": null, "upper_mark_eV": -0.9}, "As 4s": {"electrons_per_atom": 1.5, "centre_eV": -12.2, "lower_mark_eV": -15.2, "upper_mark_eV": -8.1}, "As 4p": {"electrons_per_atom": 2.9, "centre_eV": null, "lower_mark_eV": null, "upper_mark_eV": -2.6}, "H 1s": {"electrons_per_atom": 0.6, "centre_eV": -5.56, "lower_mark_eV": -7.1, "upper_mark_eV": -3.6}, "Se 4p": {"electrons_per_atom": 4.3, "centre_eV": -2.48, "lower_mark_eV": -6.0, "upper_mark_eV": -0.6}}, "shares_within_0.3_eV_of_the_valence_band_top_percent": {"Se 4p": 76, "Tl 6s": 16, "Tl 6p": 3, "As 4p": 1, "As 4s": 1, "the rest": 3}, "shares_within_0.3_eV_of_the_conduction_band_bottom_percent": {"Se 4p": 62, "As 4s": 19, "Tl 6p": 12, "As 4p": 2, "Tl 6s": 1, "H 1s": 1, "the rest": 5}, "shares_of_the_highest_filled_state_percent": {"Se 4p": 74, "Tl 6s": 22, "Tl 6p": 1, "As 4p": 1, "the rest": 2}, "shares_of_the_lowest_empty_state_percent": {"Se 4p": 58, "As 4s": 20, "Tl 6p": 14, "H 1s": 1, "As 4p": 1, "the rest": 6}}, "structure": {"cell": {"a": 6.373, "b": 6.474, "c": 6.596, "alpha": 109.49, "beta": 102.82, "gamma": 115.8}, "sites": [["Tl", "1a", 0, 0, 0], ["Tl", "1a", 0.3505, 0.5406, 0.8708], ["As", "1a", 0.8408, 0.5349, 0.3697], ["H", "1a", 0.3674, 0.9278, 0.4767], ["Se", "1a", 0.2686, 0.6455, 0.39], ["Se", "1a", 0.5556, 0.177, 0.9896], ["Se", "1a", 0.7586, 0.4101, 0.6529], ["Se", "1a", 0.8433, 0.916, 0.4459]], "relaxed_in": "r²SCAN+rVV10", "starting_structure": "a calculated one from the Alexandria database"}, "ground_state": {"method": "r²SCAN+rVV10", "program": "our DFT code", "energy_above_hull_meV_per_atom": 33, "magnetic_order": "none"}, "notes_on_the_results": {"notes": ["Part of Tl 6p lies far down, among the s bands, which pull its lower mark down to −13.4 eV, and can pull its centre too, which comes out at −4.06 eV, so neither is given as a value.", "Part of As 4p lies far down, among the s bands, which pull its lower mark down to −12.9 eV, and can pull its centre too, which comes out at −5.62 eV, so neither is given as a value."]}, "run_times": {"this_property": ["Our DFT code, r²SCAN+rVV10 single point with density of states (8 atoms, 5×5×5 k-mesh, 1,210-point k-mesh for the density of states): 1.9 min on 16 vCPUs (Intel Xeon)."]}}